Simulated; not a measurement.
{"series": "Ir adatoms on monoclinic HfO₂(-111), with different endings", "what_changes": "the surface's ending", "about": "These values are gathered from the members' own records, and the series may have further members that aren't given here. A pair of members is compared in the methods that have both. The methods disagree on it if two put it in opposite orders, each by more than any stated margin, and it's otherwise too close to tell if one is within that margin. Signs are counted likewise. A percentage is null where the mean size is within the margin. Agreement between methods doesn't show that they're right.", "quantities": [{"quantity": "adsorption energy, in eV", "methods_and_checks": ["Plane-wave PAW in the DFT code. Sites and paths were searched on a learned potential that was corrected to each member's first method, and were converged in every semilocal one, while any hybrid's values are single points. An adsorption energy is from the clean slab and the free atom, and is negative where the atom binds. Against 26 measured adsorption energies of metal atoms, nearly all on metals, r²SCAN+rVV10's median error is 26% (0.53 eV; always guessing the measured median gives 15%), and it binds too strongly in 21. That misses our mark of 10%."], "members": [{"member": "bare monoclinic HfO₂(-111)", "note": "Its own record lists a doubt, and the adatom is only metastable on the surface. A rearranged structure has an adsorption energy of -4.14 eV in r²SCAN+rVV10.", "r²SCAN+rVV10": -2.991, "rev-vdW-DF2": -3.122, "HSE06+D3(BJ)": -2.64}, {"member": "hydroxylated monoclinic HfO₂(-111), with 2.3 terminal OH and 2.3 bridging OH per nm²", "note": "Its own record lists a doubt. Its lowest site has opened a bond of the surface's caps.", "r²SCAN+rVV10": -4.19, "rev-vdW-DF2": -4.22, "PBEsol": -4.711, "HSE06+D3(BJ)": -3.851}], "agreement": {"margin": 0.02, "all methods": {"on_each_member's_sign": {"agree": 2, "disagree": 0}, "on_each_pair's_order": {"agree": 1, "disagree": 0}}, "rev-vdW-DF2 against r²SCAN+rVV10": {"on_each_member's_sign": {"agree": 2, "disagree": 0}, "on_each_pair's_order": {"agree": 1, "disagree": 0}, "mean_difference": -0.0805, "mean_absolute_difference_as_percent_of_the_mean_size": 2.2, "mean_absolute_difference_in_changes_between_members_as_percent_of_their_mean_size": 8.4}, "HSE06+D3(BJ) against r²SCAN+rVV10": {"on_each_member's_sign": {"agree": 2, "disagree": 0}, "on_each_pair's_order": {"agree": 1, "disagree": 0}, "mean_difference": 0.345, "mean_absolute_difference_as_percent_of_the_mean_size": 9.6, "mean_absolute_difference_in_changes_between_members_as_percent_of_their_mean_size": 1.0}}}]}